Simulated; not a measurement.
{"formula": "GaNb4Te6Se2", "space_group": "Imm2", "property": "refractive index and optical absorption", "method": {"name": "r²SCAN+rVV10 by independent particles, moved to HSE06's gap, without excitons, local fields, phonons or spin–orbit coupling", "program": "dft", "known_error": "We have no test on magnets, and in our tests on 54 other crystals with direct gaps over 1.2 eV, it missed the refractive index measured below the gap by 3% on average."}, "notes": ["Spin–orbit coupling, which is left out, may change the gap and this spectrum.", "The onsets share the error of HSE06's gap. We have no test on such magnets, and in our tests on 44 magnetic insulators of 3d metals HSE06 missed the measured gap by 0.7 eV on average.", "Coordinates of k are in the reciprocal axes of the conventional cell.", "The remaining notes are on the crystal's structure and ground state.", "r²SCAN+rVV10 can choose the wrong magnetic order, or give one to a crystal that really has none."], "caution": "Some of these results are doubtful; see the notes after them.", "structure": {"cell": {"a": 7.748, "b": 7.928, "c": 11.022}, "sites": [["Ga", "2a", 0, 0, 0], ["Nb", "4c", 0.1863, 0, 0.4145], ["Nb", "4d", 0, 0.2121, 0.6073], ["Te", "4c", 0.2646, 0, 0.1466], ["Te", "4c", 0.2678, 0, 0.6575], ["Te", "4d", 0, 0.2787, 0.8757], ["Se", "4d", 0, 0.2621, 0.3819]], "relaxed_in": "r²SCAN+rVV10", "starting_structure": "a guess, made by putting other elements into another crystal's structure, and relaxing or resizing it with learned potentials"}, "values": {"refractive_index_at_long_wavelengths": 3.92, "electronic_permittivity": 15.4, "refractive_index_at_589_nm": 3.36, "refractive_index_at_589_nm_by_polarisation": {"along a": 3.35, "along b": 3.22, "along c": 3.5}, "birefringence_at_long_wavelengths": 0.235, "birefringence_at_589_nm": 0.283, "abbe_number": null, "onset_of_direct_absorption_at_1_per_μm_eV": 0.72, "onset_above_band_gap_eV": 0.1, "onset_of_direct_absorption_at_10_per_μm_eV": 1.16, "direct_absorption_at_589_nm_per_μm": 24, "efficiency_of_an_ideal_solar_cell_0.5_μm_thick_by_direct_absorption_percent": 17.8}, "ground_state": {"method": "r²SCAN+rVV10", "program": "dft", "energy_above_hull_meV_per_atom": 0, "magnetic_order": "ferromagnetic"}, "notes_on_the_results": {"notes": ["Every transition is moved up by 0.46 eV, which makes the least direct gap 0.69 eV, as in HSE06. The band gap in HSE06 is 0.62 eV, and without phonons nothing is absorbed between the two.", "The transition across r²SCAN+rVV10's least direct gap, at the zone-boundary point k = (0, 0, 1), is weak: its Kane energy 2|p|²/m is 0.07 eV, as a mean over polarisations (0.00 along a, 0.22 along b and 0.00 along c). The first transition at that point whose mean Kane energy is 1 eV or more lies 2.25 eV higher.", "Some polarisation reaches 1 per μm at 0.69 eV, and at 1.03 eV all of them do, a spread of 0.34 eV. By axis, it is first reached at 1.03 eV along a, 0.69 eV along b and 1.02 eV along c.", "Up to 8 eV, the mean ε₂, smoothed by 0.1 eV, has peaks of 13 at 1.6 eV and 15 at 3.7 eV.", "Light of 589 nm lies above the direct gap, so the index there is the real part of a complex one, which we haven't tested and which can change fast with the wavelength. The mean index rises by 0.2167 from 656 to 486 nm, for an Abbe number of 10.9, which doesn't count, since the crystal absorbs at or near those wavelengths.", "Sunlight (AM1.5G) offers 61.6 mA/cm² above the band gap of 0.62 eV, of which a film 500 nm thick on a mirror, with no reflection at its front, absorbs 56.3 by direct transitions. With only the radiative loss of a perfect absorber with that gap, a film's efficiency would be 17.8%. That is as uncertain as the absorption near the edge.", "The shift exceeds the gap that it corrects, so the strength of the absorption near the edge is uncertain. Where that absorption is strong, the index is uncertain too, even at long wavelengths. In a magnet one shift for all transitions is crude, and those within an ion's own shell, which colour many such crystals, are missing. If p, d or f levels of Te form a band edge, spin–orbit coupling mixes them, which can brighten a weak or forbidden transition, though not one that parity forbids, and can shrink the spread between polarisations.", "HSE06 can hold up moments and open a false gap in a compound of a 4d or 5d metal that is really a metal, as many ruthenates and molybdates are.", "The remaining notes are on the crystal's structure and ground state.", "In r²SCAN+rVV10, a gap as narrow as this crystal's is often half the real one, or less."]}, "run_times": {"this_property": ["HSE06 single point with band energies, 4 runs (13 atoms, 3×3×3 k-mesh, spin-polarised): from 85 s to 2.9 min (both of those: bands at 7 k-points) on 16 vCPUs (AMD EPYC), summing to 7.5 min.", "PBEsol+U single point, 8 runs (13 atoms, 2×2×2 k-mesh, spin-polarised): 21 s to 2.1 min each on 4 vCPUs (AMD EPYC), summing to 8.7 min.", "PBEsol+U search for the lowest filling of the orbitals (13 atoms, 2×2×2 k-mesh, spin-polarised, light settings): 4.4 min on 4 vCPUs (AMD EPYC).", "PBEsol+U single point (13 atoms, 2×2×2 k-mesh, spin-polarised): 9 s on 4 vCPUs (AMD EPYC).", "r²SCAN+rVV10 single point with independent-particle optics (13 atoms, 128 k-points, 179 bands, k·p interpolation between the k-points, spin-polarised): 70 s on 16 vCPUs (AMD EPYC).", "r²SCAN+rVV10 single point with independent-particle optics (13 atoms, 128 k-points, 1 k-point for the optics, 37 empty bands, spin-polarised): 95 s on 16 vCPUs (AMD EPYC).", "Together these used 3.6 vCPU-hours."]}}